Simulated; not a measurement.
{"formula": "PdAu3Zn4", "space_group": "Pmma", "property": "orbital make-up of the electronic states", "method": {"name": "r²SCAN, with Löwdin's projections of the states", "program": "our DFT code", "known_error": "In our tests on 61 crystals, our DFT code and VASP agreed within 0.05 eV on a centre and 1 point on a share nine times in ten, but another choice of orbitals often changes a share by 10 to 60% of itself, and typically moves a centre by 0.1 eV, or by 0.3 for an early metal's d and 0.7 for a metal's p."}, "notes": ["Our DFT code projects the states on free atoms' orbitals, made orthogonal by Löwdin's method, and our own script averages over energy, so counts and shares are approximate.", "A shell's centre is the mean energy of the middle 80% of its filled states, over all its element's atoms, and its marks are the means around their 10% and 90% points. Its count includes its share of the bonds, so a formally empty shell has one too.", "In our tests against measurement (in arXiv:1505.05245 and arXiv:2007.11150), r²SCAN put the d states of Zn and Cd 1.6 to 3.2 eV too high.", "Energies are from the Fermi level, and states are counted down to −12 eV, or −17 for Zn 3d. A shell may have gaps between its marks, so its centre is a mean and needn't be a level. Weight in a distant band can pull a mark far out, and the centre too.", "Densities of states are of both spins, and are converged to about 5%, except beside narrow peaks and in dips. Those at the Fermi level are averaged over about 0.1 eV, so beside a steep edge they take in its tail.", "These states are calculated without spin–orbit coupling, which would split Au 5d."], "caution": "Some of these results are doubtful; see the notes after them.", "structure": {"cell": {"a": 8.911, "b": 6.092, "c": 4.473}, "sites": [["Pd", "2a", 0, 0, 0], ["Au", "2b", 0, 0.5, 0], ["Au", "2e", 0.25, 0, 0.4709], ["Au", "2f", 0.25, 0.5, 0.4739], ["Zn", "4h", 0, 0.2429, 0.5], ["Zn", "4k", 0.25, 0.2428, 0.9721]], "relaxed_in": "r²SCAN", "starting_structure": "a calculated one from the Alexandria database"}, "values": {"filled_shells": {"Pd 4d": {"electrons_per_atom": 9.6, "centre_eV": -3.14, "lower_mark_eV": -5.5, "upper_mark_eV": -1.9}, "Au 5d": {"electrons_per_atom": 9.8, "centre_eV": -5.17, "lower_mark_eV": -7.2, "upper_mark_eV": -3.6}, "Zn 3d": {"electrons_per_atom": 10.0, "centre_eV": -7.8, "lower_mark_eV": -8.2, "upper_mark_eV": -6.7}}, "states_at_the_fermi_level_per_eV_per_atom": 0.26, "mean_states_per_eV_per_atom_in_ranges_from_the_fermi_level": {"−1.5 to 0 eV": 0.31, "−0.3 to 0 eV": 0.28, "0 to 0.3 eV": 0.24, "0 to 1.5 eV": 0.23}, "shares_at_the_fermi_level_percent": {"Pd 4d": 9, "Au 5d": 9, "Zn 3d": 1, "the rest": 81}, "states_at_the_fermi_level_per_eV_per_atom_of_its_element": {"Pd 4d": 0.2, "Au 5d": 0.061, "Zn 3d": 0.006}}, "ground_state": {"method": "r²SCAN", "program": "our DFT code", "energy_above_hull_meV_per_atom": 7, "magnetic_order": "none"}, "notes_on_the_results": {"notes": ["Within 1.5 eV of the Fermi level the density of states, per eV and atom and averaged over about 0.1 eV, is highest (0.41) at −1.25 eV. Within 1.5 eV of the Fermi level it is lowest (0.19) at +1.45 eV.", "The rest of the states lies in shells that aren't named, such as most elements' outer s, or in no orbital, as between the atoms. At the Fermi level it is so large that the named shells are a poor description. Most metals' empty p shells aren't projected on, so their neighbours' counts and shares take in part of that weight."]}, "run_times": {"this_property": ["Our DFT code, r²SCAN single point with density of states (16 atoms, 192 k-points, 1,320-point k-mesh for the density of states): 78 s on 16 vCPUs (Intel Xeon)."]}}